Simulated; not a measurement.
{"series": "The ions of HfF₄₋ₙ(NMe2)ₙ, in the gas", "what_changes": "the number of F ligands that NMe2 replaces, n", "about": "These values are gathered from the members' own records, and the series may have further members that aren't given here. A pair of members is compared in the methods that have both. The methods disagree on it if two put it in opposite orders, each by more than any stated margin, and it's otherwise too close to tell if one is within that margin. Signs are counted likewise. A percentage is null where the mean size is within the margin. Agreement between methods doesn't show that they're right.", "quantities": [{"quantity": "the vertical ionisation energy, in eV", "methods_and_checks": ["Single points in PySCF, in a triple-zeta basis with diffuse functions (quadruple zeta for CCSD(T)), on ωB97X-D3(BJ) structures, with a shared spin–orbit shift and, unless the value is vertical, zero-point energy. A member may never have been made. The check that follows covers only the members that are marked as within it. On 24 measured vertical ionisation energies of transition metals' compounds (d⁰ and d¹⁰ halides and oxides, metallocenes and two carbonyls), ωB97M-V is off by a mean of 0.22 eV (2.3%), which passes the limit of 5% that was set beforehand, as do its trends."], "members": [{"member": "HfF4", "note": "ωB97M-V is 0.38 eV from CCSD(T) for this value, so the main value is unsure.", "ωB97M-V": 15.04, "PBE0-D3(BJ)": 14.44, "r²SCAN-D4": 13.82, "B2GP-PLYP-D3(BJ)": 14.96, "CCSD(T)": 15.42}, {"member": "HfF3(NMe2)", "ωB97M-V": 9.09, "PBE0-D3(BJ)": 8.97, "r²SCAN-D4": 8.84, "B2GP-PLYP-D3(BJ)": 9.13, "CCSD(T)": 9.22}, {"member": "HfF2(NMe2)2", "ωB97M-V": 8.4, "PBE0-D3(BJ)": 8.21, "r²SCAN-D4": 7.96, "B2GP-PLYP-D3(BJ)": 8.4}, {"member": "HfF(NMe2)3", "ωB97M-V": 8.1, "PBE0-D3(BJ)": 7.65, "r²SCAN-D4": 7.32, "B2GP-PLYP-D3(BJ)": 8.08}, {"member": "Hf(NMe2)4", "ωB97M-V": 7.58, "PBE0-D3(BJ)": 7.06, "r²SCAN-D4": 6.7, "B2GP-PLYP-D3(BJ)": 7.54}], "agreement": {"margin": 0.05, "all methods": {"on_each_member's_sign": {"agree": 5, "disagree": 0}, "on_each_pair's_order": {"agree": 10, "disagree": 0}}, "PBE0-D3(BJ) against ωB97M-V": {"on_each_member's_sign": {"agree": 5, "disagree": 0}, "on_each_pair's_order": {"agree": 10, "disagree": 0}, "mean_difference": -0.376, "mean_absolute_difference_as_percent_of_the_mean_size": 3.9, "mean_absolute_difference_in_changes_between_members_as_percent_of_their_mean_size": 8.1}, "r²SCAN-D4 against ωB97M-V": {"on_each_member's_sign": {"agree": 5, "disagree": 0}, "on_each_pair's_order": {"agree": 10, "disagree": 0}, "mean_difference": -0.714, "mean_absolute_difference_as_percent_of_the_mean_size": 7.4, "mean_absolute_difference_in_changes_between_members_as_percent_of_their_mean_size": 15.0}, "B2GP-PLYP-D3(BJ) against ωB97M-V": {"on_each_member's_sign": {"agree": 5, "disagree": 0}, "on_each_pair's_order": {"agree": 10, "disagree": 0}, "mean_difference": -0.02, "mean_absolute_difference_as_percent_of_the_mean_size": 0.4, "mean_absolute_difference_in_changes_between_members_as_percent_of_their_mean_size": 1.8}, "CCSD(T) against ωB97M-V": {"on_each_member's_sign": {"agree": 2, "disagree": 0}, "on_each_pair's_order": {"agree": 1, "disagree": 0}, "mean_difference": 0.255, "mean_absolute_difference_as_percent_of_the_mean_size": 2.1, "mean_absolute_difference_in_changes_between_members_as_percent_of_their_mean_size": 4.2}}}, {"quantity": "the adiabatic ionisation energy, in eV", "methods_and_checks": ["Single points in PySCF, in a triple-zeta basis with diffuse functions (quadruple zeta for CCSD(T)), on ωB97X-D3(BJ) structures, with a shared spin–orbit shift and, unless the value is vertical, zero-point energy. A member may never have been made. Each ion has the lowest form that any start reached. Other isomers weren't searched for, and may lie lower. The check that follows covers only the members that are marked as within it. On 23 measured adiabatic ionisation energies of transition metals' compounds (small oxides, carbonyls, Cp compounds and three monofluorides), ωB97M-V is off by a mean of 0.22 eV (2.9%), which passes the limit of 5% that was set beforehand, as do its trends."], "members": [{"member": "HfF4", "ωB97M-V": 14.04, "PBE0-D3(BJ)": 13.87, "r²SCAN-D4": 13.72, "B2GP-PLYP-D3(BJ)": 14.25, "CCSD(T)": 14.34}, {"member": "HfF3(NMe2)", "note": "HfF3(NMe2)⁺ keeps 1 imaginary mode, of up to 66i cm⁻¹, which pushing the atoms that way didn't remove.", "ωB97M-V": 8.53, "PBE0-D3(BJ)": 8.42, "r²SCAN-D4": 8.34, "B2GP-PLYP-D3(BJ)": 8.57, "CCSD(T)": 8.63}, {"member": "HfF2(NMe2)2", "ωB97M-V": 7.76, "PBE0-D3(BJ)": 7.51, "r²SCAN-D4": 7.35, "B2GP-PLYP-D3(BJ)": 7.72}, {"member": "HfF(NMe2)3", "ωB97M-V": 7.33, "PBE0-D3(BJ)": 7.07, "r²SCAN-D4": 6.92, "B2GP-PLYP-D3(BJ)": 7.27}, {"member": "Hf(NMe2)4", "ωB97M-V": 6.95, "PBE0-D3(BJ)": 6.75, "r²SCAN-D4": 6.57, "B2GP-PLYP-D3(BJ)": 6.89}], "agreement": {"margin": 0.05, "all methods": {"on_each_member's_sign": {"agree": 5, "disagree": 0}, "on_each_pair's_order": {"agree": 10, "disagree": 0}}, "PBE0-D3(BJ) against ωB97M-V": {"on_each_member's_sign": {"agree": 5, "disagree": 0}, "on_each_pair's_order": {"agree": 10, "disagree": 0}, "mean_difference": -0.198, "mean_absolute_difference_as_percent_of_the_mean_size": 2.2, "mean_absolute_difference_in_changes_between_members_as_percent_of_their_mean_size": 2.5}, "r²SCAN-D4 against ωB97M-V": {"on_each_member's_sign": {"agree": 5, "disagree": 0}, "on_each_pair's_order": {"agree": 10, "disagree": 0}, "mean_difference": -0.342, "mean_absolute_difference_as_percent_of_the_mean_size": 3.8, "mean_absolute_difference_in_changes_between_members_as_percent_of_their_mean_size": 3.4}, "B2GP-PLYP-D3(BJ) against ωB97M-V": {"on_each_member's_sign": {"agree": 5, "disagree": 0}, "on_each_pair's_order": {"agree": 10, "disagree": 0}, "mean_difference": 0.018, "mean_absolute_difference_as_percent_of_the_mean_size": 0.9, "mean_absolute_difference_in_changes_between_members_as_percent_of_their_mean_size": 4.2}, "CCSD(T) against ωB97M-V": {"on_each_member's_sign": {"agree": 2, "disagree": 0}, "on_each_pair's_order": {"agree": 1, "disagree": 0}, "mean_difference": 0.2, "mean_absolute_difference_as_percent_of_the_mean_size": 1.8, "mean_absolute_difference_in_changes_between_members_as_percent_of_their_mean_size": 3.6}}}, {"quantity": "the adiabatic electron affinity, in eV", "methods_and_checks": ["Single points in PySCF, in a triple-zeta basis with diffuse functions (quadruple zeta for CCSD(T)), on ωB97X-D3(BJ) structures, with a shared spin–orbit shift and, unless the value is vertical, zero-point energy. A member may never have been made. Each ion has the lowest form that any start reached. Other isomers weren't searched for, and may lie lower. The check that follows covers only the members that are marked as within it. On 36 measured adiabatic electron affinities of transition metals' compounds (mostly oxides and carbonyls, with only two halides), ωB97M-V is off by a mean of 0.20 eV (9.8%), which passes the limit of 12% that was set beforehand, as do its trends."], "members": [{"member": "HfF4", "ωB97M-V": 0.38, "PBE0-D3(BJ)": 0.41, "r²SCAN-D4": 0.43, "B2GP-PLYP-D3(BJ)": 0.4, "CCSD(T)": 0.41}, {"member": "HfF3(NMe2)", "ωB97M-V": 0.06, "PBE0-D3(BJ)": 0.07, "r²SCAN-D4": 0.1, "B2GP-PLYP-D3(BJ)": 0.06, "CCSD(T)": 0.14}, {"member": "HfF2(NMe2)2", "note": "In ωB97M-V the anion lies above the neutral and a free electron, so it's at best metastable.", "ωB97M-V": -0.18, "PBE0-D3(BJ)": -0.18, "r²SCAN-D4": -0.13, "B2GP-PLYP-D3(BJ)": -0.19}, {"member": "HfF(NMe2)3", "note": "In ωB97M-V the anion lies above the neutral and a free electron, so it's at best metastable.", "ωB97M-V": -0.59, "PBE0-D3(BJ)": -0.56, "r²SCAN-D4": -0.5, "B2GP-PLYP-D3(BJ)": -0.62}, {"member": "Hf(NMe2)4", "note": "In ωB97M-V the anion lies above the neutral and a free electron, so it's at best metastable.", "ωB97M-V": -0.72, "PBE0-D3(BJ)": -0.66, "r²SCAN-D4": -0.55, "B2GP-PLYP-D3(BJ)": -0.73}], "agreement": {"margin": 0.05, "all methods": {"on_each_member's_sign": {"agree": 5, "disagree": 0}, "on_each_pair's_order": {"agree": 9, "disagree": 0, "too_close_to_tell": 1}}, "PBE0-D3(BJ) against ωB97M-V": {"on_each_member's_sign": {"agree": 5, "disagree": 0}, "on_each_pair's_order": {"agree": 10, "disagree": 0}, "mean_difference": 0.026, "mean_absolute_difference_as_percent_of_the_mean_size": 6.7, "mean_absolute_difference_in_changes_between_members_as_percent_of_their_mean_size": 4.9}, "r²SCAN-D4 against ωB97M-V": {"on_each_member's_sign": {"agree": 5, "disagree": 0}, "on_each_pair's_order": {"agree": 9, "disagree": 0, "too_close_to_tell": 1}, "mean_difference": 0.08, "mean_absolute_difference_as_percent_of_the_mean_size": 20.7, "mean_absolute_difference_in_changes_between_members_as_percent_of_their_mean_size": 10.5}, "B2GP-PLYP-D3(BJ) against ωB97M-V": {"on_each_member's_sign": {"agree": 5, "disagree": 0}, "on_each_pair's_order": {"agree": 10, "disagree": 0}, "mean_difference": -0.006, "mean_absolute_difference_as_percent_of_the_mean_size": 3.6, "mean_absolute_difference_in_changes_between_members_as_percent_of_their_mean_size": 3.9}, "CCSD(T) against ωB97M-V": {"on_each_member's_sign": {"agree": 2, "disagree": 0}, "on_each_pair's_order": {"agree": 1, "disagree": 0}, "mean_difference": 0.055, "mean_absolute_difference_as_percent_of_the_mean_size": 25.0, "mean_absolute_difference_in_changes_between_members_as_percent_of_their_mean_size": 15.6}}}, {"quantity": "the peak of the total cross section for ionisation by electrons, in Å²", "methods_and_checks": ["The binary-encounter-Bethe (BEB) model, on PySCF's Hartree–Fock orbitals with its threshold moved to DFT's ionisation energy, or on G₀W₀'s levels from ωB97X-D3(BJ). Both have core potentials beyond Ne. On 1 measured peak cross section of a transition metal's compound, BEB on Hartree–Fock's levels is off by 0.30 Å² (2.0%), but that is too few to judge."], "members": [{"member": "HfF4", "BEB on Hartree–Fock's levels": 7.08, "BEB on G₀W₀'s levels": 8.18}, {"member": "HfF3(NMe2)", "BEB on Hartree–Fock's levels": 13.1, "BEB on G₀W₀'s levels": 15.2}, {"member": "HfF2(NMe2)2", "BEB on Hartree–Fock's levels": 20.0, "BEB on G₀W₀'s levels": 23.1}, {"member": "HfF(NMe2)3", "BEB on Hartree–Fock's levels": 27.9, "BEB on G₀W₀'s levels": 31.6}, {"member": "Hf(NMe2)4", "BEB on Hartree–Fock's levels": 35.7, "BEB on G₀W₀'s levels": 40.8}], "agreement": {"BEB on G₀W₀'s levels against BEB on Hartree–Fock's levels": {"on_each_member's_sign": {"agree": 5, "disagree": 0}, "on_each_pair's_order": {"agree": 10, "disagree": 0}, "mean_difference": 3.02, "mean_absolute_difference_as_percent_of_the_mean_size": 14.6, "mean_absolute_difference_in_changes_between_members_as_percent_of_their_mean_size": 13.3}}}, {"quantity": "the mean static electronic polarisability, in Å³", "methods_and_checks": ["ωB97M-V without its VV10 term, in PySCF, with all electrons in x2c-TZVPPall and diffuse functions. The polarisability is the electronic part alone, from the dipole in small static fields. The check that follows covers only the members that are marked as within it. On 16 measured polarisabilities (of hydrides, halides, three metallocenes and OsO4), ωB97M-V is off by a mean of 0.31 Å³ (3.6%), which passes the limit of 6% that was set beforehand, as do its trends."], "members": [{"member": "HfF4", "ωB97M-V": 5.09}, {"member": "HfF3(NMe2)", "ωB97M-V": 10.5}, {"member": "HfF2(NMe2)2", "ωB97M-V": 16.0}, {"member": "HfF(NMe2)3", "ωB97M-V": 21.7}, {"member": "Hf(NMe2)4", "ωB97M-V": 27.3}]}]}